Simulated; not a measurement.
{"material": "amorphous Si₀.₆Hf₀.₄O₂ on 4H-SiC", "family": "amorphous insulators on GaN and silicon carbide", "design": {"channel": "4H-SiC", "host": "Si", "guest": "Hf", "share": 0.4, "nitrogen": 0}, "what": "one periodic stack of amorphous Si₀.₆Hf₀.₄O₂ and 4H-SiC(0001), with two interfaces", "formula": "Hf14C120H24O82Si141", "method": "Quenched from the melt with the learned potential PET-MAD, and partly relaxed in r²SCAN with the channel's inner planes held. The barriers use this stack's line-up, HSE06 edges for the channel, and dielectric-dependent PBE0 edges for the vibrating glass. The channel is two mirrored halves, whose backs are capped with hydrogen and face each other across a gap.", "check_against_measurements": {"summary": "Barriers for holes were compared with 18 photoemission values from three groups, mostly of simple oxides on GaN. A change of insulator within one group's values was 0.63 eV off, against 1.03 eV for predicting no change, but among the metal oxides alone it was hardly better than predicting no change. Barriers for electrons failed the same check (1.6 eV off, no better than no change), and oxynitrides, the interface's own dipole and the other properties are unchecked.", "properties": {"barrier for holes": {"bar": "missed, with an error in a change of 0.63 eV, where 0.5 was allowed and predicting no change gives 1.03", "least_change_taken_as_resolved": "0.65 eV"}}, "failed": {"barrier for electrons": "an error in a change of 1.63 eV, against a bar of 0.50 and 1.60 for predicting no change"}}, "known_limit": "Against 12 measured cases on GaN and SiC, ten of this method's conduction edges were within about 0.8 eV, as often high as low. MgO's was about 3 eV too low, and that of an oxide of Al and Ti 1.5 eV too high. So a change in the barrier for electrons between insulators was no better than predicting none.", "caveats": ["By our own rule, a cell is partly crystallised if its cations' strongest Bragg peak is over half a perfect crystal's. Glassy ones have 0.15 to 0.4 of it, and some lie between.", "The hybrid's gaps of these glasses can miss those of real films by about 2 eV either way. Silica's is 9.9 eV against a measured 8.9 (Afanas'ev and Stesmans, 2000), and MgO's barriers on GaN are 2.3 eV for holes and 0.1 for electrons, against a measured 1.2 and 2.8 (Supardan and colleagues, 2019)."], "against_photoemission": "This very pair wasn't compared. In the check's SiO₂ on 4H-SiC, the insulator's conduction edge over the channel's valence edge is 0.13 eV above one group's measured value, and the barrier for holes is 0.88 eV above one group's measured value. This design may miss by another amount.", "quench_ps": 13.8, "partly_crystallised": false, "strongest_bragg_peak_of_the_cations": 0.266, "barriers_ev": {"electrons": 1.955, "holes": 2.888}, "r2scan_gap_at_one_k_point_ev": 1.735, "largest_force_left_ev_angstrom": 0.057, "structure_from_learned_potential": {"lattice_angstrom": [[9.228, 5.328, 0.0], [-9.228, 5.328, 0.0], [0.0, 0.0, 47.772]], "sites_fractional": [["Si", 0.9998, 0.5045, 0.5714], ["Si", 0.1614, 0.829, 0.5716], ["Si", 0.0019, 0.9981, 0.573], ["Si", 0.1654, 0.3366, 0.576], ["Si", 0.332, 0.6659, 0.5695], ["Si", 0.3332, 0.1654, 0.5771], ["Si", 0.497, 0.5054, 0.5746], ["Si", 0.672, 0.8373, 0.5748], ["Si", 0.4891, 0.9881, 0.5752], ["Si", 0.6649, 0.3364, 0.5732], ["Si", 0.8332, 0.6755, 0.5751], ["Si", 0.834, 0.1712, 0.5741], ["C", 0.1651, 0.6661, 0.558], ["C", 0.3309, 1.0, 0.5611], ["C", 0.1689, 0.17, 0.5627], ["C", 0.3296, 0.4972, 0.5598], ["C", 0.5034, 0.8338, 0.5602], ["C", 0.4973, 0.3348, 0.5625], ["C", 0.6651, 0.6686, 0.5609], ["C", 0.8359, 0.0054, 0.561], ["C", 0.6612, 0.1632, 0.5625], ["C", 0.8312, 0.5043, 0.5605], ["C", 0.999, 0.8327, 0.559], ["C", 0.9997, 0.3349, 0.5607], ["Si", 0.1658, 0.6663, 0.5196], ["Si", 0.3331, 0.0008, 0.5214], ["Si", 0.1676, 0.1676, 0.522], ["Si", 0.3324, 0.4987, 0.5207], ["Si", 0.5016, 0.8341, 0.5208], ["Si", 0.4992, 0.3335, 0.5218], ["Si", 0.6663, 0.667, 0.5214], ["Si", 0.8336, 0.0012, 0.5213], ["Si", 0.6653, 0.1653, 0.5216], ["Si", 0.8326, 0.5014, 0.521], ["Si", 0.9995, 0.8328, 0.5204], ["Si", 0.0003, 0.333, 0.521], ["C", 0.1667, 0.5, 0.5079], ["C", 0.3333, 0.8333, 0.5079], ["C", 0.1667, 1.0, 0.5079], ["C", 0.3333, 0.3333, 0.5079], ["C", 0.5, 0.6667, 0.5079], ["C", 0.5, 0.1667, 0.5079], ["C", 0.6667, 0.5, 0.5079], ["C", 0.8333, 0.8333, 0.5079], ["C", 0.6667, 1.0, 0.5079], ["C", 0.8333, 0.3333, 0.5079], ["C", 0.0, 0.6667, 0.5079], ["C", 0.0, 0.1667, 0.5079], ["Si", 0.1667, 0.5, 0.4682], ["Si", 0.3333, 0.8333, 0.4682], ["Si", 0.1667, 1.0, 0.4682], ["Si", 0.3333, 0.3333, 0.4682], ["Si", 0.5, 0.6667, 0.4682], ["Si", 0.5, 0.1667, 0.4682], ["Si", 0.6667, 0.5, 0.4682], ["Si", 0.8333, 0.8333, 0.4682], ["Si", 0.6667, 1.0, 0.4682], ["Si", 0.8333, 0.3333, 0.4682], ["Si", 0.0, 0.6667, 0.4682], ["Si", 0.0, 0.1667, 0.4682], ["C", 0.1667, 0.6667, 0.455], ["C", 0.3333, 0.0, 0.455], ["C", 0.1667, 0.1667, 0.455], ["C", 0.3333, 0.5, 0.455], ["C", 0.5, 0.8333, 0.455], ["C", 0.5, 0.3333, 0.455], ["C", 0.6667, 0.6667, 0.455], ["C", 0.8333, 0.0, 0.455], ["C", 0.6667, 0.1667, 0.455], ["C", 0.8333, 0.5, 0.455], ["C", 0.0, 0.8333, 0.455], ["C", 0.0, 0.3333, 0.455], ["Si", 0.1667, 0.6667, 0.4155], ["Si", 0.3333, 0.0, 0.4155], ["Si", 0.1667, 0.1667, 0.4155], ["Si", 0.3333, 0.5, 0.4155], ["Si", 0.5, 0.8333, 0.4155], ["Si", 0.5, 0.3333, 0.4155], ["Si", 0.6667, 0.6667, 0.4155], ["Si", 0.8333, 0.0, 0.4155], ["Si", 0.6667, 0.1667, 0.4155], ["Si", 0.8333, 0.5, 0.4155], ["Si", 0.0, 0.8333, 0.4155], ["Si", 0.0, 0.3333, 0.4155], ["C", 1.0, 0.5, 0.4025], ["C", 0.1667, 0.8333, 0.4025], ["C", 0.0, 0.0, 0.4025], ["C", 0.1667, 0.3333, 0.4025], ["C", 0.3333, 0.6667, 0.4025], ["C", 0.3333, 0.1667, 0.4025], ["C", 0.5, 0.5, 0.4025], ["C", 0.6667, 0.8333, 0.4025], ["C", 0.5, 1.0, 0.4025], ["C", 0.6667, 0.3333, 0.4025], ["C", 0.8333, 0.6667, 0.4025], ["C", 0.8333, 0.1667, 0.4025], ["Si", 1.0, 0.5, 0.3628], ["Si", 0.1667, 0.8333, 0.3628], ["Si", 0.0, 0.0, 0.3628], ["Si", 0.1667, 0.3333, 0.3628], ["Si", 0.3333, 0.6667, 0.3628], ["Si", 0.3333, 0.1667, 0.3628], ["Si", 0.5, 0.5, 0.3628], ["Si", 0.6667, 0.8333, 0.3628], ["Si", 0.5, 1.0, 0.3628], ["Si", 0.6667, 0.3333, 0.3628], ["Si", 0.8333, 0.6667, 0.3628], ["Si", 0.8333, 0.1667, 0.3628], ["C", 0.1667, 0.6667, 0.3496], ["C", 0.3333, 0.0, 0.3496], ["C", 0.1667, 0.1667, 0.3496], ["C", 0.3333, 0.5, 0.3496], ["C", 0.5, 0.8333, 0.3496], ["C", 0.5, 0.3333, 0.3496], ["C", 0.6667, 0.6667, 0.3496], ["C", 0.8333, 0.0, 0.3496], ["C", 0.6667, 0.1667, 0.3496], ["C", 0.8333, 0.5, 0.3496], ["C", 0.0, 0.8333, 0.3496], ["C", 0.0, 0.3333, 0.3496], ["H", 0.1667, 0.6667, 0.3272], ["H", 0.3333, 0.0, 0.3272], ["H", 0.1667, 0.1667, 0.3272], ["H", 0.3333, 0.5, 0.3272], ["H", 0.5, 0.8333, 0.3272], ["H", 0.5, 0.3333, 0.3272], ["H", 0.6667, 0.6667, 0.3272], ["H", 0.8333, 0.0, 0.3272], ["H", 0.6667, 0.1667, 0.3272], ["H", 0.8333, 0.5, 0.3272], ["H", 0.0, 0.8333, 0.3272], ["H", 0.0, 0.3333, 0.3272], ["Si", 0.9963, 0.4991, 0.9996], ["Si", 0.1656, 0.8344, 0.007], ["Si", 0.9971, 0.0042, 0.9999], ["Si", 0.1755, 0.3395, 0.9993], ["Si", 0.339, 0.6802, 0.9973], ["Si", 0.3273, 0.1682, 0.0012], ["Si", 0.5037, 0.5087, 0.9995], ["Si", 0.6691, 0.8383, 0.9997], ["Si", 0.5039, 0.0074, 0.999], ["Si", 0.666, 0.3371, 0.0012], ["Si", 0.8306, 0.6642, 0.9993], ["Si", 0.8369, 0.1676, 0.9983], ["C", 0.1667, 0.6673, 0.0124], ["C", 0.334, 0.0029, 0.0129], ["C", 0.165, 0.1692, 0.0139], ["C", 0.3369, 0.5105, 0.0121], ["C", 0.5026, 0.8408, 0.0126], ["C", 0.4967, 0.3353, 0.0129], ["C", 0.6701, 0.6717, 0.0134], ["C", 0.8327, 0.0024, 0.0138], ["C", 0.6694, 0.1708, 0.0125], ["C", 0.8329, 0.5018, 0.0139], ["C", 0.9984, 0.8345, 0.0123], ["C", 0.0042, 0.3361, 0.0118], ["Si", 0.1669, 0.6658, 0.053], ["Si", 0.3342, 0.0009, 0.0534], ["Si", 0.1661, 0.1678, 0.053], ["Si", 0.3342, 0.5025, 0.052], ["Si", 0.501, 0.8346, 0.0522], ["Si", 0.4993, 0.3342, 0.0526], ["Si", 0.6671, 0.6674, 0.0526], ["Si", 0.8329, 0.0007, 0.0527], ["Si", 0.6677, 0.1669, 0.0523], ["Si", 0.8328, 0.4999, 0.0529], ["Si", 0.9987, 0.8332, 0.0531], ["Si", 0.0005, 0.3332, 0.052], ["C", 0.1667, 0.5, 0.0658], ["C", 0.3333, 0.8333, 0.0658], ["C", 0.1667, 1.0, 0.0658], ["C", 0.3333, 0.3333, 0.0658], ["C", 0.5, 0.6667, 0.0658], ["C", 0.5, 0.1667, 0.0658], ["C", 0.6667, 0.5, 0.0658], ["C", 0.8333, 0.8333, 0.0658], ["C", 0.6667, 1.0, 0.0658], ["C", 0.8333, 0.3333, 0.0658], ["C", 0.0, 0.6667, 0.0658], ["C", 0.0, 0.1667, 0.0658], ["Si", 0.1667, 0.5, 0.1054], ["Si", 0.3333, 0.8333, 0.1054], ["Si", 0.1667, 1.0, 0.1054], ["Si", 0.3333, 0.3333, 0.1054], ["Si", 0.5, 0.6667, 0.1054], ["Si", 0.5, 0.1667, 0.1054], ["Si", 0.6667, 0.5, 0.1054], ["Si", 0.8333, 0.8333, 0.1054], ["Si", 0.6667, 1.0, 0.1054], ["Si", 0.8333, 0.3333, 0.1054], ["Si", 0.0, 0.6667, 0.1054], ["Si", 0.0, 0.1667, 0.1054], ["C", 0.1667, 0.6667, 0.1186], ["C", 0.3333, 0.0, 0.1186], ["C", 0.1667, 0.1667, 0.1186], ["C", 0.3333, 0.5, 0.1186], ["C", 0.5, 0.8333, 0.1186], ["C", 0.5, 0.3333, 0.1186], ["C", 0.6667, 0.6667, 0.1186], ["C", 0.8333, 0.0, 0.1186], ["C", 0.6667, 0.1667, 0.1186], ["C", 0.8333, 0.5, 0.1186], ["C", 0.0, 0.8333, 0.1186], ["C", 0.0, 0.3333, 0.1186], ["Si", 0.1667, 0.6667, 0.1581], ["Si", 0.3333, 0.0, 0.1581], ["Si", 0.1667, 0.1667, 0.1581], ["Si", 0.3333, 0.5, 0.1581], ["Si", 0.5, 0.8333, 0.1581], ["Si", 0.5, 0.3333, 0.1581], ["Si", 0.6667, 0.6667, 0.1581], ["Si", 0.8333, 0.0, 0.1581], ["Si", 0.6667, 0.1667, 0.1581], ["Si", 0.8333, 0.5, 0.1581], ["Si", 0.0, 0.8333, 0.1581], ["Si", 0.0, 0.3333, 0.1581], ["C", 1.0, 0.5, 0.1712], ["C", 0.1667, 0.8333, 0.1712], ["C", 0.0, 0.0, 0.1712], ["C", 0.1667, 0.3333, 0.1712], ["C", 0.3333, 0.6667, 0.1712], ["C", 0.3333, 0.1667, 0.1712], ["C", 0.5, 0.5, 0.1712], ["C", 0.6667, 0.8333, 0.1712], ["C", 0.5, 1.0, 0.1712], ["C", 0.6667, 0.3333, 0.1712], ["C", 0.8333, 0.6667, 0.1712], ["C", 0.8333, 0.1667, 0.1712], ["Si", 1.0, 0.5, 0.2108], ["Si", 0.1667, 0.8333, 0.2108], ["Si", 0.0, 0.0, 0.2108], ["Si", 0.1667, 0.3333, 0.2108], ["Si", 0.3333, 0.6667, 0.2108], ["Si", 0.3333, 0.1667, 0.2108], ["Si", 0.5, 0.5, 0.2108], ["Si", 0.6667, 0.8333, 0.2108], ["Si", 0.5, 1.0, 0.2108], ["Si", 0.6667, 0.3333, 0.2108], ["Si", 0.8333, 0.6667, 0.2108], ["Si", 0.8333, 0.1667, 0.2108], ["C", 0.1667, 0.6667, 0.224], ["C", 0.3333, 0.0, 0.224], ["C", 0.1667, 0.1667, 0.224], ["C", 0.3333, 0.5, 0.224], ["C", 0.5, 0.8333, 0.224], ["C", 0.5, 0.3333, 0.224], ["C", 0.6667, 0.6667, 0.224], ["C", 0.8333, 0.0, 0.224], ["C", 0.6667, 0.1667, 0.224], ["C", 0.8333, 0.5, 0.224], ["C", 0.0, 0.8333, 0.224], ["C", 0.0, 0.3333, 0.224], ["H", 0.1667, 0.6667, 0.2464], ["H", 0.3333, 0.0, 0.2464], ["H", 0.1667, 0.1667, 0.2464], ["H", 0.3333, 0.5, 0.2464], ["H", 0.5, 0.8333, 0.2464], ["H", 0.5, 0.3333, 0.2464], ["H", 0.6667, 0.6667, 0.2464], ["H", 0.8333, 0.0, 0.2464], ["H", 0.6667, 0.1667, 0.2464], ["H", 0.8333, 0.5, 0.2464], ["H", 0.0, 0.8333, 0.2464], ["H", 0.0, 0.3333, 0.2464], ["O", 0.1665, 0.3542, 0.6109], ["O", 0.8532, 0.3638, 0.6522], ["O", 0.7488, 0.7954, 0.7405], ["Si", 0.8819, 0.3643, 0.7988], ["O", 0.2431, 0.1036, 0.7961], ["Si", 0.6404, 0.8537, 0.7323], ["O", 0.5041, 0.7046, 0.6565], ["O", 0.2645, 0.0452, 0.8509], ["Hf", 0.6464, 0.679, 0.9379], ["O", 0.7449, 0.3271, 0.8187], ["O", 0.1672, 0.5374, 0.8709], ["O", 0.8347, 0.8042, 0.8596], ["Hf", 0.9048, 0.0645, 0.934], ["O", 0.8427, 0.1578, 0.9648], ["Hf", 0.3341, 0.5185, 0.6345], ["O", 0.9817, 0.5001, 0.9661], ["Hf", 0.4519, 0.8625, 0.9314], ["O", 0.3979, 0.0278, 0.9154], ["Si", 0.7361, 0.1693, 0.9004], ["O", 0.2673, 0.6735, 0.6484], ["Si", 0.3026, 0.6664, 0.7322], ["O", 0.1622, 0.8422, 0.7806], ["O", 0.7397, 0.5839, 0.9146], ["O", 0.3203, 0.6691, 0.6034], ["O", 0.8878, 0.4575, 0.862], ["O", 0.3446, 0.7189, 0.9642], ["O", 0.3699, 0.3113, 0.8313], ["Si", 0.1728, 0.9943, 0.7702], ["O", 0.094, 0.9103, 0.9064], ["O", 0.4768, 0.5168, 0.6082], ["O", 0.115, 0.1678, 0.9239], ["O", 0.5548, 0.3173, 0.6675], ["O", 0.8987, 0.205, 0.9047], ["Si", 0.039, 0.5703, 0.877], ["Hf", 0.4252, 0.837, 0.673], ["Hf", 0.9421, 0.1967, 0.6513], ["O", 0.8173, 0.26, 0.772], ["O", 0.2615, 0.1005, 0.6846], ["O", 0.5192, 0.526, 0.9659], ["Hf", 0.8362, 0.4904, 0.9387], ["O", 0.7112, 0.2623, 0.7228], ["Si", 0.2881, 0.7939, 0.6219], ["O", 0.6019, 0.368, 0.8608], ["O", 0.7744, 0.7566, 0.6549], ["O", 0.984, 0.4976, 0.6059], ["Si", 0.6421, 0.7217, 0.6747], ["Si", 0.2454, 0.147, 0.8286], ["O", 0.1582, 0.7994, 0.6052], ["Hf", 0.385, 0.6407, 0.8777], ["O", 0.8194, 0.8588, 0.9179], ["Si", 0.8394, 0.365, 0.6191], ["O", 0.7848, 0.781, 0.7938], ["O", 0.4328, 0.3234, 0.7141], ["Hf", 0.3741, 0.1145, 0.6511], ["Hf", 0.9046, 0.7586, 0.8928], ["O", 0.0964, 0.3359, 0.6774], ["O", 0.4942, 0.0245, 0.9649], ["Si", 0.4905, 0.4094, 0.6845], ["O", 0.7143, 0.0258, 0.7399], ["O", 0.9674, 0.2916, 0.7278], ["Hf", 0.6972, 0.2451, 0.6824], ["Si", 0.9515, 0.1505, 0.825], ["O", 0.3125, 0.1583, 0.9664], ["Si", 0.2516, 0.2476, 0.9436], ["O", 0.2104, 0.3391, 0.9659], ["Si", 0.5034, 0.4363, 0.8491], ["O", 0.2483, 0.5028, 0.7206], ["O", 0.6452, 0.0112, 0.9155], ["O", 0.4728, 0.7487, 0.7442], ["O", 0.6673, 0.8374, 0.9655], ["O", 0.9876, 0.5758, 0.9094], ["O", 0.8366, 0.7064, 0.6084], ["O", 0.7025, 0.8549, 0.6086], ["O", 0.521, 0.0621, 0.6713], ["O", 0.0089, 0.96, 0.7636], ["Hf", 0.2465, 0.922, 0.8837], ["O", 0.4355, 0.4857, 0.8741], ["O", 0.6614, 0.342, 0.9669], ["O", 0.268, 0.0674, 0.7417], ["O", 0.6062, 0.5761, 0.6919], ["O", 0.6928, 0.1833, 0.8681], ["O", 0.7983, 0.0166, 0.8252], ["O", 0.4491, 0.9421, 0.6088], ["O", 0.9079, 0.008, 0.6469], ["O", 0.7948, 0.1329, 0.6796], ["O", 0.6015, 0.5682, 0.8289], ["O", 0.088, 0.1409, 0.834], ["O", 0.3199, 0.7757, 0.707], ["O", 0.6871, 0.3438, 0.6079], ["Si", 0.8609, 0.8002, 0.7644], ["Si", 0.1181, 0.3407, 0.7111], ["O", 0.4014, 0.3087, 0.9258], ["O", 0.9818, 0.3059, 0.8152], ["O", 0.6265, 0.836, 0.6975], ["O", 0.5159, 0.7639, 0.849], ["O", 0.3702, 0.4042, 0.6634], ["Si", 0.8034, 0.205, 0.7402], ["Hf", 0.4988, 0.2011, 0.9383], ["Hf", 0.6968, 0.782, 0.8308], ["O", 0.1574, 0.2188, 0.7207], ["O", 0.9914, 0.0034, 0.9669], ["O", 0.1696, 0.6477, 0.7517], ["O", 0.9951, 0.9731, 0.6061], ["O", 0.9174, 0.6833, 0.7569], ["O", 0.0737, 0.7329, 0.8671], ["Si", 0.0561, 0.675, 0.7701], ["O", 0.3418, 0.1591, 0.6116], ["O", 0.8233, 0.6501, 0.9651], ["O", 0.8435, 0.2108, 0.61], ["O", 0.9841, 0.5359, 0.7917], ["Si", 0.2774, 0.1712, 0.7157], ["Si", 0.845, 0.8582, 0.6255], ["Si", 0.7281, 0.3341, 0.8524], ["O", 0.328, 0.7884, 0.8968], ["O", 0.294, 0.8998, 0.6496], ["O", 0.7004, 0.2869, 0.9178], ["O", 0.4964, 0.7014, 0.9164]]}, "structure_after_r2scan": {"lattice_angstrom": [[9.228, 5.328, 0.0], [-9.228, 5.328, 0.0], [0.0, 0.0, 47.772]], "sites_fractional": [["Si", 0.9984, 0.5004, 0.5719], ["Si", 0.1608, 0.8259, 0.5716], ["Si", 0.0005, 0.9951, 0.5729], ["Si", 0.1647, 0.3333, 0.5753], ["Si", 0.3319, 0.6633, 0.5695], ["Si", 0.3321, 0.1618, 0.5768], ["Si", 0.4971, 0.5024, 0.5743], ["Si", 0.6709, 0.834, 0.5746], ["Si", 0.4879, 0.9857, 0.5753], ["Si", 0.6649, 0.3332, 0.5735], ["Si", 0.8327, 0.6717, 0.5746], ["Si", 0.8332, 0.1673, 0.5738], ["C", 0.1641, 0.6626, 0.5583], ["C", 0.3299, 0.997, 0.561], ["C", 0.1678, 0.1667, 0.5626], ["C", 0.3297, 0.4953, 0.5597], ["C", 0.5027, 0.8317, 0.5603], ["C", 0.4974, 0.3321, 0.5626], ["C", 0.6648, 0.666, 0.5607], ["C", 0.8347, 0.0024, 0.5609], ["C", 0.6605, 0.1604, 0.5625], ["C", 0.8308, 0.5015, 0.5607], ["C", 0.9988, 0.8302, 0.559], ["C", 0.9987, 0.3321, 0.5606], ["Si", 0.1654, 0.6655, 0.5198], ["Si", 0.3328, 0.0001, 0.5214], ["Si", 0.1674, 0.1669, 0.5219], ["Si", 0.3324, 0.4984, 0.5206], ["Si", 0.5016, 0.8338, 0.5209], ["Si", 0.4993, 0.333, 0.5219], ["Si", 0.6662, 0.6665, 0.5213], ["Si", 0.8335, 0.0008, 0.5212], ["Si", 0.6649, 0.1645, 0.5217], ["Si", 0.8327, 0.5011, 0.5211], ["Si", 0.9997, 0.8324, 0.5205], ["Si", 0.0002, 0.3327, 0.521], ["C", 0.1667, 0.5, 0.5079], ["C", 0.3333, 0.8333, 0.5079], ["C", 0.1667, 1.0, 0.5079], ["C", 0.3333, 0.3333, 0.5079], ["C", 0.5, 0.6667, 0.5079], ["C", 0.5, 0.1667, 0.5079], ["C", 0.6667, 0.5, 0.5079], ["C", 0.8333, 0.8333, 0.5079], ["C", 0.6667, 1.0, 0.5079], ["C", 0.8333, 0.3333, 0.5079], ["C", 0.0, 0.6667, 0.5079], ["C", 0.0, 0.1667, 0.5079], ["Si", 0.1667, 0.5, 0.4682], ["Si", 0.3333, 0.8333, 0.4682], ["Si", 0.1667, 1.0, 0.4682], ["Si", 0.3333, 0.3333, 0.4682], ["Si", 0.5, 0.6667, 0.4682], ["Si", 0.5, 0.1667, 0.4682], ["Si", 0.6667, 0.5, 0.4682], ["Si", 0.8333, 0.8333, 0.4682], ["Si", 0.6667, 1.0, 0.4682], ["Si", 0.8333, 0.3333, 0.4682], ["Si", 0.0, 0.6667, 0.4682], ["Si", 0.0, 0.1667, 0.4682], ["C", 0.1667, 0.6667, 0.455], ["C", 0.3333, 0.0, 0.455], ["C", 0.1667, 0.1667, 0.455], ["C", 0.3333, 0.5, 0.455], ["C", 0.5, 0.8333, 0.455], ["C", 0.5, 0.3333, 0.455], ["C", 0.6667, 0.6667, 0.455], ["C", 0.8333, 0.0, 0.455], ["C", 0.6667, 0.1667, 0.455], ["C", 0.8333, 0.5, 0.455], ["C", 0.0, 0.8333, 0.455], ["C", 0.0, 0.3333, 0.455], ["Si", 0.1667, 0.6667, 0.4155], ["Si", 0.3333, 0.0, 0.4155], ["Si", 0.1667, 0.1667, 0.4155], ["Si", 0.3333, 0.5, 0.4155], ["Si", 0.5, 0.8333, 0.4155], ["Si", 0.5, 0.3333, 0.4155], ["Si", 0.6667, 0.6667, 0.4155], ["Si", 0.8333, 0.0, 0.4155], ["Si", 0.6667, 0.1667, 0.4155], ["Si", 0.8333, 0.5, 0.4155], ["Si", 0.0, 0.8333, 0.4155], ["Si", 0.0, 0.3333, 0.4155], ["C", 1.0, 0.5, 0.4025], ["C", 0.1667, 0.8333, 0.4025], ["C", 0.0, 0.0, 0.4025], ["C", 0.1667, 0.3333, 0.4025], ["C", 0.3333, 0.6667, 0.4025], ["C", 0.3333, 0.1667, 0.4025], ["C", 0.5, 0.5, 0.4025], ["C", 0.6667, 0.8333, 0.4025], ["C", 0.5, 1.0, 0.4025], ["C", 0.6667, 0.3333, 0.4025], ["C", 0.8333, 0.6667, 0.4025], ["C", 0.8333, 0.1667, 0.4025], ["Si", 1.0, 0.5, 0.3628], ["Si", 0.1667, 0.8333, 0.3628], ["Si", 0.0, 0.0, 0.3628], ["Si", 0.1667, 0.3333, 0.3628], ["Si", 0.3333, 0.6667, 0.3628], ["Si", 0.3333, 0.1667, 0.3628], ["Si", 0.5, 0.5, 0.3628], ["Si", 0.6667, 0.8333, 0.3628], ["Si", 0.5, 1.0, 0.3628], ["Si", 0.6667, 0.3333, 0.3628], ["Si", 0.8333, 0.6667, 0.3628], ["Si", 0.8333, 0.1667, 0.3628], ["C", 0.1667, 0.6667, 0.3496], ["C", 0.3333, 0.0, 0.3496], ["C", 0.1667, 0.1667, 0.3496], ["C", 0.3333, 0.5, 0.3496], ["C", 0.5, 0.8333, 0.3496], ["C", 0.5, 0.3333, 0.3496], ["C", 0.6667, 0.6667, 0.3496], ["C", 0.8333, 0.0, 0.3496], ["C", 0.6667, 0.1667, 0.3496], ["C", 0.8333, 0.5, 0.3496], ["C", 0.0, 0.8333, 0.3496], ["C", 0.0, 0.3333, 0.3496], ["H", 0.1667, 0.6667, 0.3272], ["H", 0.3333, 0.0, 0.3272], ["H", 0.1667, 0.1667, 0.3272], ["H", 0.3333, 0.5, 0.3272], ["H", 0.5, 0.8333, 0.3272], ["H", 0.5, 0.3333, 0.3272], ["H", 0.6667, 0.6667, 0.3272], ["H", 0.8333, 0.0, 0.3272], ["H", 0.6667, 0.1667, 0.3272], ["H", 0.8333, 0.5, 0.3272], ["H", 0.0, 0.8333, 0.3272], ["H", 0.0, 0.3333, 0.3272], ["Si", 0.9979, 0.4974, 0.9997], ["Si", 0.1663, 0.8331, 0.0068], ["Si", 0.9978, 0.0015, 0.0004], ["Si", 0.1759, 0.3361, 0.9991], ["Si", 0.3391, 0.6768, 0.9972], ["Si", 0.3279, 0.1653, 0.0014], ["Si", 0.5038, 0.5058, 0.9994], ["Si", 0.6698, 0.8365, 0.9995], ["Si", 0.5041, 0.0042, 0.9991], ["Si", 0.6661, 0.3345, 0.0011], ["Si", 0.832, 0.6623, 0.9996], ["Si", 0.8378, 0.1657, 0.9985], ["C", 0.1675, 0.6662, 0.0123], ["C", 0.3349, 0.001, 0.0131], ["C", 0.1656, 0.1669, 0.014], ["C", 0.3367, 0.5074, 0.0119], ["C", 0.5031, 0.8381, 0.0125], ["C", 0.4974, 0.3333, 0.0129], ["C", 0.6703, 0.6698, 0.0132], ["C", 0.833, 0.0004, 0.0139], ["C", 0.6698, 0.1687, 0.0125], ["C", 0.8334, 0.4993, 0.0139], ["C", 0.999, 0.8325, 0.0128], ["C", 0.0053, 0.3343, 0.0118], ["Si", 0.1669, 0.6657, 0.0529], ["Si", 0.3342, 0.0004, 0.0535], ["Si", 0.1661, 0.1674, 0.0529], ["Si", 0.3342, 0.502, 0.0518], ["Si", 0.5012, 0.8342, 0.0521], ["Si", 0.4992, 0.3338, 0.0525], ["Si", 0.6672, 0.6672, 0.0524], ["Si", 0.8328, 0.0003, 0.0526], ["Si", 0.6678, 0.1665, 0.0522], ["Si", 0.8327, 0.4994, 0.0528], ["Si", 0.9988, 0.8328, 0.0532], ["Si", 0.0008, 0.3329, 0.0519], ["C", 0.1667, 0.5, 0.0658], ["C", 0.3333, 0.8333, 0.0658], ["C", 0.1667, 1.0, 0.0658], ["C", 0.3333, 0.3333, 0.0658], ["C", 0.5, 0.6667, 0.0658], ["C", 0.5, 0.1667, 0.0658], ["C", 0.6667, 0.5, 0.0658], ["C", 0.8333, 0.8333, 0.0658], ["C", 0.6667, 1.0, 0.0658], ["C", 0.8333, 0.3333, 0.0658], ["C", 0.0, 0.6667, 0.0658], ["C", 0.0, 0.1667, 0.0658], ["Si", 0.1667, 0.5, 0.1054], ["Si", 0.3333, 0.8333, 0.1054], ["Si", 0.1667, 1.0, 0.1054], ["Si", 0.3333, 0.3333, 0.1054], ["Si", 0.5, 0.6667, 0.1054], ["Si", 0.5, 0.1667, 0.1054], ["Si", 0.6667, 0.5, 0.1054], ["Si", 0.8333, 0.8333, 0.1054], ["Si", 0.6667, 1.0, 0.1054], ["Si", 0.8333, 0.3333, 0.1054], ["Si", 0.0, 0.6667, 0.1054], ["Si", 0.0, 0.1667, 0.1054], ["C", 0.1667, 0.6667, 0.1186], ["C", 0.3333, 0.0, 0.1186], ["C", 0.1667, 0.1667, 0.1186], ["C", 0.3333, 0.5, 0.1186], ["C", 0.5, 0.8333, 0.1186], ["C", 0.5, 0.3333, 0.1186], ["C", 0.6667, 0.6667, 0.1186], ["C", 0.8333, 0.0, 0.1186], ["C", 0.6667, 0.1667, 0.1186], ["C", 0.8333, 0.5, 0.1186], ["C", 0.0, 0.8333, 0.1186], ["C", 0.0, 0.3333, 0.1186], ["Si", 0.1667, 0.6667, 0.1581], ["Si", 0.3333, 0.0, 0.1581], ["Si", 0.1667, 0.1667, 0.1581], ["Si", 0.3333, 0.5, 0.1581], ["Si", 0.5, 0.8333, 0.1581], ["Si", 0.5, 0.3333, 0.1581], ["Si", 0.6667, 0.6667, 0.1581], ["Si", 0.8333, 0.0, 0.1581], ["Si", 0.6667, 0.1667, 0.1581], ["Si", 0.8333, 0.5, 0.1581], ["Si", 0.0, 0.8333, 0.1581], ["Si", 0.0, 0.3333, 0.1581], ["C", 1.0, 0.5, 0.1712], ["C", 0.1667, 0.8333, 0.1712], ["C", 0.0, 0.0, 0.1712], ["C", 0.1667, 0.3333, 0.1712], ["C", 0.3333, 0.6667, 0.1712], ["C", 0.3333, 0.1667, 0.1712], ["C", 0.5, 0.5, 0.1712], ["C", 0.6667, 0.8333, 0.1712], ["C", 0.5, 1.0, 0.1712], ["C", 0.6667, 0.3333, 0.1712], ["C", 0.8333, 0.6667, 0.1712], ["C", 0.8333, 0.1667, 0.1712], ["Si", 1.0, 0.5, 0.2108], ["Si", 0.1667, 0.8333, 0.2108], ["Si", 0.0, 0.0, 0.2108], ["Si", 0.1667, 0.3333, 0.2108], ["Si", 0.3333, 0.6667, 0.2108], ["Si", 0.3333, 0.1667, 0.2108], ["Si", 0.5, 0.5, 0.2108], ["Si", 0.6667, 0.8333, 0.2108], ["Si", 0.5, 1.0, 0.2108], ["Si", 0.6667, 0.3333, 0.2108], ["Si", 0.8333, 0.6667, 0.2108], ["Si", 0.8333, 0.1667, 0.2108], ["C", 0.1667, 0.6667, 0.224], ["C", 0.3333, 0.0, 0.224], ["C", 0.1667, 0.1667, 0.224], ["C", 0.3333, 0.5, 0.224], ["C", 0.5, 0.8333, 0.224], ["C", 0.5, 0.3333, 0.224], ["C", 0.6667, 0.6667, 0.224], ["C", 0.8333, 0.0, 0.224], ["C", 0.6667, 0.1667, 0.224], ["C", 0.8333, 0.5, 0.224], ["C", 0.0, 0.8333, 0.224], ["C", 0.0, 0.3333, 0.224], ["H", 0.1667, 0.6667, 0.2464], ["H", 0.3333, 0.0, 0.2464], ["H", 0.1667, 0.1667, 0.2464], ["H", 0.3333, 0.5, 0.2464], ["H", 0.5, 0.8333, 0.2464], ["H", 0.5, 0.3333, 0.2464], ["H", 0.6667, 0.6667, 0.2464], ["H", 0.8333, 0.0, 0.2464], ["H", 0.6667, 0.1667, 0.2464], ["H", 0.8333, 0.5, 0.2464], ["H", 0.0, 0.8333, 0.2464], ["H", 0.0, 0.3333, 0.2464], ["O", 0.1671, 0.3492, 0.6101], ["O", 0.8458, 0.3456, 0.6529], ["O", 0.7411, 0.767, 0.7417], ["Si", 0.8794, 0.3412, 0.7994], ["O", 0.2425, 0.0812, 0.7949], ["Si", 0.6341, 0.8268, 0.7333], ["O", 0.4995, 0.6912, 0.6569], ["O", 0.2744, 0.0284, 0.8495], ["Hf", 0.6567, 0.6729, 0.9386], ["O", 0.7452, 0.306, 0.8198], ["O", 0.1714, 0.5224, 0.8724], ["O", 0.8469, 0.7873, 0.8607], ["Hf", 0.9048, 0.0556, 0.9348], ["O", 0.8452, 0.1552, 0.9651], ["Hf", 0.3324, 0.5078, 0.6337], ["O", 0.9864, 0.4984, 0.9661], ["Hf", 0.4627, 0.8528, 0.9315], ["O", 0.4155, 0.0215, 0.9139], ["Si", 0.7463, 0.1624, 0.9018], ["O", 0.2617, 0.6594, 0.6482], ["Si", 0.2956, 0.6379, 0.7325], ["O", 0.1601, 0.8186, 0.78], ["O", 0.7441, 0.5744, 0.915], ["O", 0.3225, 0.6659, 0.6035], ["O", 0.8929, 0.4461, 0.8622], ["O", 0.3466, 0.7122, 0.9639], ["O", 0.3845, 0.2931, 0.8293], ["Si", 0.1713, 0.9704, 0.7692], ["O", 0.1124, 0.9026, 0.9063], ["O", 0.4779, 0.5121, 0.6079], ["O", 0.1155, 0.1549, 0.9243], ["O", 0.5485, 0.2992, 0.6671], ["O", 0.911, 0.2059, 0.9061], ["Si", 0.0444, 0.5582, 0.8773], ["Hf", 0.4169, 0.8186, 0.6734], ["Hf", 0.9339, 0.1789, 0.6519], ["O", 0.8105, 0.2353, 0.773], ["O", 0.2563, 0.0814, 0.6837], ["O", 0.5209, 0.5216, 0.9658], ["Hf", 0.8374, 0.4803, 0.9393], ["O", 0.7016, 0.2319, 0.7236], ["Si", 0.285, 0.785, 0.622], ["O", 0.6036, 0.3466, 0.8624], ["O", 0.7675, 0.7427, 0.6544], ["O", 0.9806, 0.4884, 0.6065], ["Si", 0.637, 0.7049, 0.6748], ["Si", 0.2548, 0.1301, 0.8273], ["O", 0.1569, 0.7938, 0.6052], ["Hf", 0.3905, 0.6218, 0.8785], ["O", 0.8325, 0.8508, 0.9187], ["Si", 0.8372, 0.3546, 0.6198], ["O", 0.7896, 0.763, 0.7948], ["O", 0.4247, 0.3037, 0.7133], ["Hf", 0.3704, 0.0991, 0.6502], ["Hf", 0.9186, 0.7498, 0.8944], ["O", 0.0864, 0.3106, 0.6786], ["O", 0.4951, 0.0178, 0.9648], ["Si", 0.4825, 0.3906, 0.6837], ["O", 0.707, 0.998, 0.7417], ["O", 0.9586, 0.2617, 0.7289], ["Hf", 0.6888, 0.2248, 0.6832], ["Si", 0.9601, 0.1339, 0.8257], ["O", 0.3124, 0.1494, 0.9666], ["Si", 0.2522, 0.2381, 0.9438], ["O", 0.2118, 0.3318, 0.9657], ["Si", 0.5078, 0.4153, 0.8494], ["O", 0.2403, 0.4731, 0.7217], ["O", 0.6627, 0.0028, 0.9169], ["O", 0.4654, 0.7209, 0.7446], ["O", 0.669, 0.8351, 0.965], ["O", 0.9883, 0.5694, 0.9092], ["O", 0.836, 0.7002, 0.6081], ["O", 0.7001, 0.8488, 0.6085], ["O", 0.5133, 0.0438, 0.6717], ["O", 0.007, 0.9348, 0.7627], ["Hf", 0.2598, 0.9099, 0.8828], ["O", 0.4304, 0.46, 0.8733], ["O", 0.6612, 0.3377, 0.9667], ["O", 0.2659, 0.043, 0.7406], ["O", 0.6002, 0.5567, 0.6912], ["O", 0.7026, 0.1696, 0.8694], ["O", 0.8091, 0.9977, 0.8274], ["O", 0.4457, 0.94, 0.6092], ["O", 0.9081, 0.9937, 0.6479], ["O", 0.7826, 0.1102, 0.6793], ["O", 0.6137, 0.5508, 0.8306], ["O", 0.102, 0.132, 0.8334], ["O", 0.3109, 0.745, 0.707], ["O", 0.687, 0.3367, 0.6082], ["Si", 0.8586, 0.7762, 0.7648], ["Si", 0.109, 0.312, 0.7122], ["O", 0.4022, 0.2974, 0.926], ["O", 0.9824, 0.2852, 0.8153], ["O", 0.6234, 0.8154, 0.6985], ["O", 0.5229, 0.7428, 0.85], ["O", 0.3639, 0.3888, 0.6626], ["Si", 0.7947, 0.1769, 0.7413], ["Hf", 0.4994, 0.1894, 0.9384], ["Hf", 0.7063, 0.7637, 0.8323], ["O", 0.1485, 0.1897, 0.7211], ["O", 0.991, 0.9962, 0.9674], ["O", 0.1626, 0.6201, 0.7518], ["O", 0.99, 0.9683, 0.6059], ["O", 0.9126, 0.6577, 0.7574], ["O", 0.0859, 0.7215, 0.8669], ["Si", 0.052, 0.6503, 0.7703], ["O", 0.3395, 0.1518, 0.6112], ["O", 0.8257, 0.6463, 0.9653], ["O", 0.8424, 0.202, 0.6099], ["O", 0.9811, 0.5126, 0.7922], ["Si", 0.2721, 0.1485, 0.7151], ["Si", 0.8411, 0.8478, 0.6252], ["Si", 0.733, 0.3185, 0.8535], ["O", 0.3399, 0.7771, 0.8969], ["O", 0.2877, 0.8839, 0.6503], ["O", 0.705, 0.2753, 0.9189], ["O", 0.5067, 0.6912, 0.9162]]}, "definitions": "The barrier for holes is the channel's valence edge less the insulator's, and that for electrons is the insulator's conduction edge less the channel's. By our own rule, the glass's valence edge passes over one filled level for every 20 anions, which in oxides usually puts it 0.2 to 0.7 eV under the highest, and with nitrogen can put it further. Its conduction edge passes over up to as many empty levels that are spread over fewer than ten atoms.", "run_times": ["r²SCAN and HSE06 on the channel's crystal (8 atoms): 8 s on 16 vCPUs (Intel Xeon).", "melt, quench and vibrations of the glass with PET-MAD, 6 runs (105 atoms): 2,410 to 2,754 s each on 4 vCPUs (AMD EPYC).", "r²SCAN relaxation of the glass in the DFT code, 6 runs (105 atoms): 123 to 707 s each on 16 vCPUs (AMD EPYC, Intel Xeon).", "levels of the glass in the DFT code, once with HSE06 and twice with dielectric-dependent PBE0, 6 runs (105 atoms): 325 to 522 s each on 16 vCPUs (AMD EPYC).", "melt and quench of the insulator on the channel with PET-MAD, 10 runs (285 atoms): 1,143 to 1,670 s each on 16 vCPUs (AMD EPYC).", "r²SCAN relaxation of the stack in the DFT code, 10 runs (381 atoms): 181 to 527 s each on 16 vCPUs (AMD EPYC, Intel Xeon)."]}